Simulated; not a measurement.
{"formula": "V2O5", "space_group": "P1", "property": "Bader charges", "method": {"name": "r²SCAN+rVV10, with Bader's analysis of the density", "program": "our DFT code", "known_error": "In our tests on over 100 crystals, our DFT code's and VASP's mean charges of an element differed by 0.01 e in the median, and by about 0.3 e at most, in perchlorates, where our DFT code's match a calculation with all the electrons."}, "notes": ["Sites are numbered by element in the order of the structure's list, and are given only where an element's atoms differ by 0.05 e or more.", "A Bader charge is not an oxidation state: in a salt it's usually smaller, and in an alloy it also counts how the atoms share the space.", "Our own script averages the atoms' charges, and gives any maximum of the density on a bond between two like atoms of a non-metal or metalloid to those atoms.", "The remaining notes are on the crystal's structure and ground state.", "In our tests on thirteen oxides of pentavalent V, the gap in r²SCAN was from 13% narrower than the measured one to 30% wider, and more often wider."], "caution": "The crystal's structure or ground state is in some doubt; see the notes after the results.", "structure": {"cell": {"a": 4.767, "b": 4.918, "c": 5.181, "alpha": 97.99, "beta": 113.46, "gamma": 116.41}, "sites": [["V", "1a", 0, 0, 0], ["V", "1a", 0.3587, 0.642, 0.4557], ["O", "1a", 0.0631, 0.3074, 0.4459], ["O", "1a", 0.1478, 0.8188, 0.2514], ["O", "1a", 0.3292, 0.3987, 0.1058], ["O", "1a", 0.5678, 0.9308, 0.852], ["O", "1a", 0.856, 0.7532, 0.651]], "relaxed_in": "r²SCAN+rVV10", "starting_structure": "a calculated one from the Open Quantum Materials Database"}, "values": {"mean_charges_e": {"V": 2.28, "O": -0.91}, "charges_of_unlike_sites_e": {"O1": -0.78, "O2": -1.0, "O3": -0.94, "O4": -0.94, "O5": -0.91}, "mean_basin_volumes_Å3": {"V": 7.2, "O": 15.5}}, "ground_state": {"method": "r²SCAN+rVV10", "program": "our DFT code", "energy_above_hull_meV_per_atom": 105, "magnetic_order": "none"}, "notes_on_the_results": {"notes": ["The remaining notes are on the crystal's structure and ground state.", "The crystal lies 105 meV per atom above another structure of this formula, one from our own calculations in space group P4/n.", "Another structure of this formula, a measured one (COD 2020756) in space group Pmmn, lies 92 meV per atom below the crystal."]}, "run_times": {"this_property": ["Our DFT code, r²SCAN+rVV10 single point with Bader charges (7 atoms, 448 k-points): 13 s on 16 vCPUs (AMD EPYC)."]}}